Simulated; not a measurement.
{"material": "amorphous Nb₂Ti₂O₉ on InGaAs₂", "family": "amorphous insulators on silicon, germanium and other cubic channels", "design": {"channel": "InGaAs2", "host": "Ti", "guest": "Nb", "share": 0.5, "nitrogen": 0}, "what": "one periodic stack of amorphous Nb₂Ti₂O₉ and InGaAs₂(001), with two interfaces", "formula": "Ga24In24Nb22Ti22As40O111", "method": "A stack is periodic, with two abrupt interfaces on InGaAs₂(001), and has no native oxide, interlayer, hydrogen or fixed charge. Both of the channel's faces end in Ga and In. The insulator has just enough extra anions to take the electrons of the faces' cut bonds. The channel is an unstrained, ordered cell of eight atoms, and not a random alloy. The insulator was melted and quenched between the faces by the learned potential PET-MAD, with every mass set to 25 u, under restraints that keep the channel whole, its back bonds free of anions, the anions apart and the film unpolarised. Then r²SCAN relaxed it for up to about eight steps at one k-point, with the channel's inner planes held, and lined up the two sides by the potentials at their atoms. The insulator's edges are medians over 6 cells of the glass alone, which PET-MAD quenched and r²SCAN relaxed. They are from PBE0 with 1/ε∞ of exact exchange, in one snapshot of PET-MAD's zero-point and 300 K vibrations. The channel's edges are HSE06's at r²SCAN's lattice, with the valence edge raised as spin–orbit coupling raises r²SCAN's. The code is our DFT code, but for the channel's lattice and spin–orbit shift and the glass's ε∞, which are VASP's.", "check_against_measurements": {"summary": "This method failed its check, against internal photoemission from one group on 12 channels and photoemission from seven groups on silicon. Between channels, a change in the insulator's conduction edge over the channel's valence edge was 0.68 eV off (root mean square), where 0.5 was allowed and predicting no change gives 0.70. A change of insulator was 0.69 eV off for electrons, against 0.64, and 0.87 for holes, against 0.92. Without silica, both were about twice as far off as predicting no change. Against internal photoemission, the conduction edges of insulators other than silica lay 0.5 eV too low on silicon, on average, and 0.5 eV too high on germanium. Barriers for holes were 0.7 eV too high on average, and Al₂O₃'s and HfO₂'s on silicon 0.9 to 2.3 eV too high. Nine of the alloy channels weren't compared, SiGe among them. The channel's gap, which the barrier for electrons subtracts, is unchecked, as are the density, the permittivity and the bonds.", "properties": {}}, "caveats": ["The potential feels no long-range field, and it sets where the ions near the interface end up, and so the interface's dipole. Melting eight pairs again in r²SCAN moved their mean barriers by up to 0.7 eV, and the standard errors leave that out.", "A stack has a gap if r²SCAN gives it over 0.3 eV at its one k-point. The others are averaged in, and the mean is unsound if they are the majority.", "By our own rule, a cell is partly crystallised if its cations' strongest Bragg peak is over half a perfect crystal's. Glassy ones have 0.15 to 0.4 of it, and some lie between.", "The hybrid's gaps of these glasses can miss those of real films by about 2 eV either way. Silica's is 9.9 eV against a measured 8.9 (Afanas'ev and Stesmans, 2000)."], "this_stack": {"electron_barrier_ev": 1.263, "hole_barrier_ev": 3.377, "r2scan_gap_at_one_k_point_ev": 1.225}, "mean_of_all_stacks": {"electron_barrier_ev": 1.49, "hole_barrier_ev": 3.151, "percent_with_a_gap": 100.0}, "partly_crystallised": false, "strongest_bragg_peak_of_the_cations": 0.178, "mean_atom_of_the_channel_faces": {"bonds_to_insulator_anions": 2.188, "bonds_to_insulator_cations": 0.125, "bonds_along_the_face": 0.0, "share_with_under_four_bonds": 0.0}, "largest_force_left_ev_angstrom": 0.437, "quench_ps": 13.8, "structure_from_learned_potential": {"lattice_angstrom": [[11.782, 0.0, 0.0], [0.0, 11.782, 0.0], [0.0, 0.0, 35.533]], "sites_fractional": [["Ga", 0.9737, 0.9925, 0.4069], ["In", 0.2646, 0.2632, 0.4187], ["Ga", 0.0216, 0.5674, 0.4187], ["In", 0.2563, 0.7731, 0.4101], ["Ga", 0.4851, 0.9864, 0.411], ["In", 0.7093, 0.21, 0.4167], ["Ga", 0.4982, 0.5201, 0.4036], ["In", 0.7761, 0.7612, 0.4148], ["As", 0.107, 0.3725, 0.3776], ["As", 0.3805, 0.1267, 0.3721], ["As", 0.1068, 0.8756, 0.3683], ["As", 0.374, 0.636, 0.3661], ["As", 0.6091, 0.3673, 0.374], ["As", 0.8716, 0.1322, 0.3718], ["As", 0.617, 0.8685, 0.3744], ["As", 0.8859, 0.6259, 0.3699], ["Ga", 0.0052, 0.2545, 0.3322], ["In", 0.2487, 0.0012, 0.3306], ["Ga", 0.9983, 0.7479, 0.3287], ["In", 0.2386, 0.489, 0.3323], ["Ga", 0.4956, 0.2472, 0.3304], ["In", 0.7451, 0.9956, 0.3313], ["Ga", 0.5036, 0.7526, 0.3301], ["In", 0.748, 0.4942, 0.3321], ["As", 0.1151, 0.125, 0.2901], ["As", 0.385, 0.375, 0.2901], ["As", 0.1151, 0.625, 0.2901], ["As", 0.385, 0.875, 0.2901], ["As", 0.6151, 0.125, 0.2901], ["As", 0.885, 0.375, 0.2901], ["As", 0.6151, 0.625, 0.2901], ["As", 0.885, 0.875, 0.2901], ["Ga", 0.0, 0.0, 0.2487], ["In", 0.25, 0.25, 0.2487], ["Ga", 0.0, 0.5, 0.2487], ["In", 0.25, 0.75, 0.2487], ["Ga", 0.5, 0.0, 0.2487], ["In", 0.75, 0.25, 0.2487], ["Ga", 0.5, 0.5, 0.2487], ["In", 0.75, 0.75, 0.2487], ["As", 0.1151, 0.375, 0.2072], ["As", 0.385, 0.125, 0.2072], ["As", 0.1151, 0.875, 0.2072], ["As", 0.385, 0.625, 0.2072], ["As", 0.6151, 0.375, 0.2072], ["As", 0.885, 0.125, 0.2072], ["As", 0.6151, 0.875, 0.2072], ["As", 0.885, 0.625, 0.2072], ["Ga", 0.0, 0.25, 0.1658], ["In", 0.25, 0.0, 0.1658], ["Ga", 0.0, 0.75, 0.1658], ["In", 0.25, 0.5, 0.1658], ["Ga", 0.5, 0.25, 0.1658], ["In", 0.75, 0.0, 0.1658], ["Ga", 0.5, 0.75, 0.1658], ["In", 0.75, 0.5, 0.1658], ["As", 0.1151, 0.125, 0.1243], ["As", 0.385, 0.375, 0.1243], ["As", 0.1151, 0.625, 0.1243], ["As", 0.385, 0.875, 0.1243], ["As", 0.6151, 0.125, 0.1243], ["As", 0.885, 0.375, 0.1243], ["As", 0.6151, 0.625, 0.1243], ["As", 0.885, 0.875, 0.1243], ["Ga", 0.9976, 0.0004, 0.0806], ["In", 0.2496, 0.2497, 0.0827], ["Ga", 0.9906, 0.5112, 0.0837], ["In", 0.2473, 0.752, 0.0835], ["Ga", 0.4983, 0.0026, 0.0839], ["In", 0.7525, 0.2486, 0.0813], ["Ga", 0.5006, 0.5043, 0.0835], ["In", 0.7519, 0.7502, 0.0793], ["As", 0.1207, 0.3967, 0.0473], ["As", 0.3774, 0.1168, 0.0413], ["As", 0.1118, 0.8659, 0.0398], ["As", 0.3931, 0.6397, 0.0423], ["As", 0.6028, 0.3738, 0.0431], ["As", 0.9022, 0.137, 0.037], ["As", 0.6219, 0.8973, 0.0411], ["As", 0.8792, 0.6172, 0.0349], ["Ga", 0.0111, 0.2993, 0.9996], ["In", 0.2656, 0.9708, 0.9995], ["Ga", 0.0183, 0.7309, 0.9948], ["In", 0.2362, 0.5369, 0.005], ["Ga", 0.492, 0.2426, 0.0008], ["In", 0.7212, 0.0648, 0.0015], ["Ga", 0.4906, 0.7866, 0.003], ["In", 0.7651, 0.4426, 0.9988], ["O", 0.6001, 0.0553, 0.7927], ["Nb", 0.8685, 0.7498, 0.8182], ["O", 0.9822, 0.5149, 0.7646], ["O", 0.2277, 0.7269, 0.7939], ["O", 0.4511, 0.8066, 0.541], ["O", 0.5659, 0.5572, 0.5035], ["Ti", 0.3851, 0.8618, 0.9145], ["Ti", 0.4452, 0.0697, 0.7855], ["O", 0.0099, 0.6969, 0.8039], ["O", 0.1901, 0.4935, 0.8053], ["O", 0.1928, 0.0341, 0.8535], ["O", 0.2899, 0.951, 0.5128], ["O", 0.5893, 0.2966, 0.8385], ["O", 0.4055, 0.1514, 0.8265], ["O", 0.7397, 0.4149, 0.7896], ["Nb", 0.9078, 0.0003, 0.8575], ["Ti", 0.4835, 0.4312, 0.4939], ["O", 0.9027, 0.299, 0.5996], ["Ti", 0.6197, 0.686, 0.7956], ["O", 0.5577, 0.1104, 0.8901], ["O", 0.0661, 0.9899, 0.4491], ["O", 0.5433, 0.8775, 0.9052], ["O", 0.7669, 0.0697, 0.8621], ["O", 0.8786, 0.18, 0.6731], ["Ti", 0.9425, 0.1725, 0.6263], ["Nb", 0.6418, 0.6192, 0.9325], ["O", 0.9756, 0.8421, 0.8605], ["O", 0.316, 0.9935, 0.9151], ["Ti", 0.4498, 0.5795, 0.8504], ["O", 0.7165, 0.5322, 0.6259], ["O", 0.7774, 0.6686, 0.7822], ["O", 0.173, 0.4285, 0.8915], ["O", 0.3966, 0.9245, 0.7849], ["O", 0.356, 0.41, 0.521], ["Ti", 0.7983, 0.7837, 0.5149], ["O", 0.1941, 0.7975, 0.4678], ["O", 0.8916, 0.3534, 0.9753], ["Nb", 0.2607, 0.3347, 0.9367], ["O", 0.9155, 0.5528, 0.5954], ["O", 0.4194, 0.4429, 0.8241], ["O", 0.6348, 0.7286, 0.5954], ["Ti", 0.2652, 0.5457, 0.4644], ["Ti", 0.3452, 0.8103, 0.8151], ["O", 0.1978, 0.8912, 0.7245], ["O", 0.5412, 0.3529, 0.7543], ["O", 0.5509, 0.6157, 0.6767], ["O", 0.0474, 0.2967, 0.4926], ["O", 0.4494, 0.1422, 0.7399], ["Ti", 0.501, 0.1632, 0.4802], ["O", 0.1901, 0.2764, 0.8286], ["O", 0.1801, 0.5893, 0.424], ["O", 0.1374, 0.6498, 0.7268], ["Ti", 0.1805, 0.0361, 0.6351], ["O", 0.5904, 0.6302, 0.4249], ["O", 0.1029, 0.9298, 0.6039], ["Ti", 0.1473, 0.1268, 0.8187], ["Ti", 0.8193, 0.8774, 0.7144], ["O", 0.0139, 0.1091, 0.7311], ["O", 0.7271, 0.7314, 0.4723], ["Ti", 0.8663, 0.1561, 0.7223], ["O", 0.7899, 0.6627, 0.5445], ["O", 0.9941, 0.0938, 0.8227], ["Ti", 0.9486, 0.4209, 0.5733], ["O", 0.992, 0.7047, 0.4445], ["O", 0.5656, 0.3017, 0.486], ["Nb", 0.1615, 0.0584, 0.9104], ["Nb", 0.2588, 0.4068, 0.8489], ["O", 0.5764, 0.3615, 0.6742], ["O", 0.523, 0.8698, 0.6806], ["O", 0.3917, 0.8686, 0.9729], ["O", 0.2798, 0.4967, 0.9481], ["O", 0.8359, 0.6685, 0.8592], ["O", 0.5105, 0.1343, 0.669], ["O", 0.4214, 0.4659, 0.4468], ["O", 0.2325, 0.2132, 0.527], ["O", 0.1492, 0.0322, 0.9614], ["Nb", 0.1897, 0.3686, 0.516], ["O", 0.458, 0.701, 0.8167], ["Nb", 0.6661, 0.9826, 0.9008], ["O", 0.7896, 0.674, 0.9282], ["O", 0.7167, 0.0052, 0.9469], ["O", 0.3793, 0.6745, 0.4719], ["O", 0.5411, 0.6045, 0.8916], ["O", 0.3837, 0.286, 0.9648], ["Nb", 0.0369, 0.84, 0.4671], ["O", 0.6032, 0.5512, 0.8211], ["O", 0.0946, 0.1623, 0.6245], ["O", 0.3689, 0.3195, 0.885], ["Nb", 0.5994, 0.7486, 0.7055], ["O", 0.806, 0.2565, 0.4624], ["O", 0.2169, 0.0915, 0.7721], ["O", 0.2245, 0.3843, 0.4606], ["O", 0.8916, 0.3005, 0.7422], ["O", 0.6668, 0.8676, 0.7402], ["O", 0.2822, 0.7356, 0.9224], ["O", 0.5542, 0.6721, 0.7494], ["O", 0.6641, 0.4793, 0.9515], ["O", 0.3454, 0.8435, 0.8625], ["Nb", 0.9083, 0.3585, 0.4824], ["O", 0.9611, 0.8047, 0.9526], ["O", 0.6947, 0.1951, 0.7216], ["O", 0.1899, 0.2073, 0.907], ["Nb", 0.6555, 0.4976, 0.6711], ["Ti", 0.5627, 0.6813, 0.4715], ["Nb", 0.3145, 0.082, 0.5403], ["Ti", 0.5806, 0.4015, 0.8029], ["O", 0.2866, 0.0674, 0.5899], ["O", 0.5705, 0.7019, 0.9688], ["Ti", 0.7951, 0.6535, 0.5956], ["O", 0.8098, 0.0151, 0.743], ["O", 0.9547, 0.8166, 0.7316], ["O", 0.0421, 0.7578, 0.6573], ["O", 0.0764, 0.968, 0.6718], ["O", 0.5343, 0.9659, 0.6034], ["Ti", 0.7037, 0.9493, 0.7845], ["O", 0.8649, 0.4171, 0.5292], ["Ti", 0.482, 0.2174, 0.8652], ["O", 0.3668, 0.9051, 0.4347], ["O", 0.3229, 0.9588, 0.6499], ["O", 0.1273, 0.6376, 0.9719], ["O", 0.3684, 0.1829, 0.4605], ["Nb", 0.5738, 0.8454, 0.569], ["Ti", 0.3708, 0.8334, 0.4855], ["O", 0.5817, 0.0912, 0.4402], ["O", 0.7963, 0.8815, 0.8901], ["Nb", 0.9665, 0.8962, 0.6288], ["O", 0.653, 0.8274, 0.8143], ["O", 0.946, 0.8366, 0.5108], ["O", 0.3068, 0.5762, 0.8685], ["O", 0.4693, 0.1049, 0.5282], ["O", 0.8833, 0.8908, 0.433], ["O", 0.9022, 0.0341, 0.6082], ["Nb", 0.8468, 0.445, 0.7538], ["O", 0.7468, 0.7376, 0.691], ["O", 0.1774, 0.5384, 0.5041], ["Nb", 0.4713, 0.9929, 0.6515], ["O", 0.5232, 0.8333, 0.4746], ["Nb", 0.9194, 0.7532, 0.9052], ["O", 0.8477, 0.9149, 0.808], ["Nb", 0.554, 0.2414, 0.7149], ["Ti", 0.1951, 0.6166, 0.9193], ["O", 0.8514, 0.9295, 0.6704], ["O", 0.7704, 0.494, 0.7083], ["Nb", 0.1587, 0.0519, 0.7233], ["O", 0.2276, 0.1238, 0.6852], ["Nb", 0.1236, 0.6126, 0.7804], ["O", 0.6948, 0.8818, 0.536], ["O", 0.0982, 0.4029, 0.5583], ["O", 0.0516, 0.659, 0.9005], ["O", 0.9356, 0.4718, 0.4484], ["Nb", 0.088, 0.7883, 0.7052], ["O", 0.142, 0.3071, 0.9688], ["O", 0.6199, 0.1888, 0.9817], ["O", 0.9999, 0.0421, 0.8987], ["O", 0.8718, 0.7848, 0.6057]]}, "structure_after_r2scan": {"lattice_angstrom": [[11.782, 0.0, 0.0], [0.0, 11.782, 0.0], [0.0, 0.0, 35.533]], "sites_fractional": [["Ga", 0.9664, 0.9978, 0.4068], ["In", 0.259, 0.2646, 0.4184], ["Ga", 0.0139, 0.5797, 0.4242], ["In", 0.2444, 0.7732, 0.4086], ["Ga", 0.4848, 0.9952, 0.4086], ["In", 0.7081, 0.2222, 0.4203], ["Ga", 0.5064, 0.5411, 0.4091], ["In", 0.7565, 0.7611, 0.4213], ["As", 0.1035, 0.3748, 0.3783], ["As", 0.3803, 0.1351, 0.3714], ["As", 0.1006, 0.882, 0.3678], ["As", 0.3758, 0.6397, 0.3683], ["As", 0.6088, 0.3793, 0.3775], ["As", 0.866, 0.1406, 0.3728], ["As", 0.616, 0.8708, 0.375], ["As", 0.8812, 0.6346, 0.3745], ["Ga", 0.0058, 0.255, 0.3321], ["In", 0.2504, 0.0031, 0.3307], ["Ga", 0.9954, 0.7474, 0.3296], ["In", 0.2411, 0.4894, 0.3334], ["Ga", 0.5004, 0.2539, 0.3311], ["In", 0.7469, 0.9978, 0.3319], ["Ga", 0.5037, 0.754, 0.3302], ["In", 0.752, 0.4973, 0.3337], ["As", 0.1151, 0.125, 0.2901], ["As", 0.385, 0.375, 0.2901], ["As", 0.1151, 0.625, 0.2901], ["As", 0.385, 0.875, 0.2901], ["As", 0.6151, 0.125, 0.2901], ["As", 0.885, 0.375, 0.2901], ["As", 0.6151, 0.625, 0.2901], ["As", 0.885, 0.875, 0.2901], ["Ga", 0.0, 0.0, 0.2487], ["In", 0.25, 0.25, 0.2487], ["Ga", 0.0, 0.5, 0.2487], ["In", 0.25, 0.75, 0.2487], ["Ga", 0.5, 0.0, 0.2487], ["In", 0.75, 0.25, 0.2487], ["Ga", 0.5, 0.5, 0.2487], ["In", 0.75, 0.75, 0.2487], ["As", 0.1151, 0.375, 0.2072], ["As", 0.385, 0.125, 0.2072], ["As", 0.1151, 0.875, 0.2072], ["As", 0.385, 0.625, 0.2072], ["As", 0.6151, 0.375, 0.2072], ["As", 0.885, 0.125, 0.2072], ["As", 0.6151, 0.875, 0.2072], ["As", 0.885, 0.625, 0.2072], ["Ga", 0.0, 0.25, 0.1658], ["In", 0.25, 0.0, 0.1658], ["Ga", 0.0, 0.75, 0.1658], ["In", 0.25, 0.5, 0.1658], ["Ga", 0.5, 0.25, 0.1658], ["In", 0.75, 0.0, 0.1658], ["Ga", 0.5, 0.75, 0.1658], ["In", 0.75, 0.5, 0.1658], ["As", 0.1151, 0.125, 0.1243], ["As", 0.385, 0.375, 0.1243], ["As", 0.1151, 0.625, 0.1243], ["As", 0.385, 0.875, 0.1243], ["As", 0.6151, 0.125, 0.1243], ["As", 0.885, 0.375, 0.1243], ["As", 0.6151, 0.625, 0.1243], ["As", 0.885, 0.875, 0.1243], ["Ga", 0.9998, 0.9972, 0.0809], ["In", 0.254, 0.2446, 0.0836], ["Ga", 0.9926, 0.5087, 0.084], ["In", 0.2508, 0.7481, 0.084], ["Ga", 0.5024, 0.9979, 0.084], ["In", 0.7551, 0.2447, 0.0812], ["Ga", 0.5056, 0.4974, 0.0837], ["In", 0.7547, 0.7466, 0.0801], ["As", 0.1205, 0.3871, 0.0492], ["As", 0.3819, 0.112, 0.0425], ["As", 0.113, 0.8599, 0.0405], ["As", 0.3963, 0.6308, 0.0439], ["As", 0.6073, 0.3676, 0.0417], ["As", 0.9014, 0.1293, 0.0368], ["As", 0.6244, 0.888, 0.0415], ["As", 0.8828, 0.6154, 0.0353], ["Ga", 0.0119, 0.2885, 0.0014], ["In", 0.2696, 0.9648, 0.0021], ["Ga", 0.0281, 0.7206, 0.9955], ["In", 0.2405, 0.5227, 0.0086], ["Ga", 0.501, 0.2285, 0.0011], ["In", 0.7266, 0.0461, 0.9998], ["Ga", 0.4937, 0.7731, 0.0045], ["In", 0.7722, 0.4443, 0.9997], ["O", 0.6078, 0.0349, 0.7958], ["Nb", 0.8347, 0.7454, 0.8266], ["O", 0.9706, 0.4964, 0.7768], ["O", 0.2077, 0.7209, 0.8047], ["O", 0.5201, 0.7435, 0.5432], ["O", 0.5628, 0.5517, 0.507], ["Ti", 0.3856, 0.8446, 0.9191], ["Ti", 0.4523, 0.0499, 0.7868], ["O", 0.9763, 0.7019, 0.8031], ["O", 0.1706, 0.4915, 0.8165], ["O", 0.1938, 0.019, 0.8552], ["O", 0.312, 0.9508, 0.5214], ["O", 0.582, 0.277, 0.8439], ["O", 0.4051, 0.1324, 0.8265], ["O", 0.7353, 0.3846, 0.7976], ["Nb", 0.905, 0.9929, 0.8589], ["Ti", 0.4911, 0.4269, 0.4935], ["O", 0.9163, 0.2931, 0.5987], ["Ti", 0.6129, 0.663, 0.7903], ["O", 0.5522, 0.0839, 0.8912], ["O", 0.0557, 0.0015, 0.4498], ["O", 0.5411, 0.8581, 0.9106], ["O", 0.779, 0.0705, 0.873], ["O", 0.8892, 0.1871, 0.6724], ["Ti", 0.9607, 0.173, 0.6264], ["Nb", 0.6481, 0.6127, 0.9325], ["O", 0.9611, 0.8216, 0.864], ["O", 0.3134, 0.9761, 0.918], ["Ti", 0.4524, 0.5652, 0.8512], ["O", 0.7426, 0.5217, 0.6319], ["O", 0.7679, 0.6196, 0.7855], ["O", 0.1786, 0.4159, 0.8971], ["O", 0.3938, 0.909, 0.788], ["O", 0.3734, 0.3828, 0.5229], ["Ti", 0.8114, 0.7869, 0.5203], ["O", 0.1889, 0.8145, 0.4669], ["O", 0.897, 0.3515, 0.977], ["Nb", 0.2629, 0.3157, 0.9392], ["O", 0.9389, 0.5434, 0.5979], ["O", 0.4094, 0.4228, 0.8281], ["O", 0.6744, 0.7281, 0.6093], ["Ti", 0.2696, 0.5499, 0.4662], ["Ti", 0.3406, 0.7957, 0.819], ["O", 0.1706, 0.8915, 0.7308], ["O", 0.5383, 0.326, 0.7569], ["O", 0.5553, 0.6122, 0.6743], ["O", 0.0679, 0.2831, 0.4946], ["O", 0.4544, 0.119, 0.7409], ["Ti", 0.5007, 0.1673, 0.4791], ["O", 0.1917, 0.2639, 0.8317], ["O", 0.1734, 0.5988, 0.4291], ["O", 0.1258, 0.6353, 0.7373], ["Ti", 0.1915, 0.0492, 0.6411], ["O", 0.5877, 0.6491, 0.436], ["O", 0.1304, 0.9379, 0.6081], ["Ti", 0.147, 0.1149, 0.8217], ["Ti", 0.8172, 0.8792, 0.7099], ["O", 0.0103, 0.1267, 0.7352], ["O", 0.7205, 0.7514, 0.481], ["Ti", 0.8635, 0.1702, 0.7214], ["O", 0.8052, 0.6626, 0.5502], ["O", 0.9924, 0.0903, 0.8269], ["Ti", 0.968, 0.4151, 0.5733], ["O", 0.9827, 0.7029, 0.4555], ["O", 0.5764, 0.3023, 0.4792], ["Nb", 0.16, 0.0406, 0.9132], ["Nb", 0.2565, 0.3951, 0.8515], ["O", 0.5783, 0.3551, 0.6777], ["O", 0.5256, 0.8724, 0.6732], ["O", 0.392, 0.8574, 0.9761], ["O", 0.2895, 0.4783, 0.9529], ["O", 0.8358, 0.6405, 0.8631], ["O", 0.5028, 0.1257, 0.6673], ["O", 0.4205, 0.4767, 0.4495], ["O", 0.2475, 0.2, 0.5366], ["O", 0.1493, 0.022, 0.9644], ["Nb", 0.208, 0.3599, 0.5173], ["O", 0.4565, 0.6877, 0.8169], ["Nb", 0.6649, 0.9617, 0.9019], ["O", 0.7987, 0.6658, 0.9328], ["O", 0.7316, 0.968, 0.9468], ["O", 0.377, 0.687, 0.4757], ["O", 0.5534, 0.5923, 0.8894], ["O", 0.3867, 0.2685, 0.9669], ["Nb", 0.0269, 0.8515, 0.4679], ["O", 0.5862, 0.5275, 0.8158], ["O", 0.1136, 0.174, 0.6236], ["O", 0.3653, 0.2954, 0.8883], ["Nb", 0.5973, 0.7532, 0.6991], ["O", 0.8204, 0.2484, 0.4645], ["O", 0.2096, 0.0829, 0.7743], ["O", 0.2301, 0.3883, 0.4625], ["O", 0.8664, 0.3132, 0.7399], ["O", 0.667, 0.8673, 0.7365], ["O", 0.2888, 0.7153, 0.9268], ["O", 0.5504, 0.6777, 0.7446], ["O", 0.6701, 0.4744, 0.9516], ["O", 0.3497, 0.8254, 0.866], ["Nb", 0.9272, 0.3458, 0.4838], ["O", 0.9777, 0.7896, 0.9511], ["O", 0.6897, 0.1769, 0.719], ["O", 0.1834, 0.1902, 0.9096], ["Nb", 0.6592, 0.4918, 0.6734], ["Ti", 0.5472, 0.6982, 0.4846], ["Nb", 0.3395, 0.0815, 0.5497], ["Ti", 0.5762, 0.3731, 0.805], ["O", 0.3384, 0.0725, 0.6035], ["O", 0.5717, 0.6887, 0.9693], ["Ti", 0.8216, 0.6489, 0.6008], ["O", 0.8148, 0.0135, 0.742], ["O", 0.9363, 0.8038, 0.7317], ["O", 0.0674, 0.7691, 0.6636], ["O", 0.0734, 0.996, 0.6725], ["O", 0.5202, 0.9393, 0.5988], ["Ti", 0.718, 0.9452, 0.78], ["O", 0.8838, 0.4111, 0.5298], ["Ti", 0.4748, 0.1936, 0.8678], ["O", 0.3618, 0.9142, 0.4315], ["O", 0.3132, 0.9507, 0.6618], ["O", 0.1321, 0.6197, 0.9745], ["O", 0.3666, 0.1898, 0.4612], ["Nb", 0.6058, 0.8232, 0.5753], ["Ti", 0.3538, 0.8526, 0.4801], ["O", 0.579, 0.0925, 0.4405], ["O", 0.7641, 0.8563, 0.8766], ["Nb", 0.9891, 0.9013, 0.63], ["O", 0.6754, 0.7973, 0.8085], ["O", 0.9521, 0.8553, 0.5144], ["O", 0.3144, 0.5622, 0.8735], ["O", 0.4795, 0.1197, 0.53], ["O", 0.8848, 0.886, 0.4332], ["O", 0.9263, 0.0344, 0.6066], ["Nb", 0.8271, 0.4558, 0.7632], ["O", 0.7464, 0.7431, 0.6865], ["O", 0.2041, 0.5316, 0.5102], ["Nb", 0.4509, 0.9947, 0.6451], ["O", 0.5068, 0.854, 0.4818], ["Nb", 0.9355, 0.7205, 0.9066], ["O", 0.8486, 0.9161, 0.8095], ["Nb", 0.5494, 0.2249, 0.7137], ["Ti", 0.2086, 0.5908, 0.9225], ["O", 0.8626, 0.9327, 0.6674], ["O", 0.7502, 0.5033, 0.7163], ["Nb", 0.1484, 0.0585, 0.7256], ["O", 0.2286, 0.1358, 0.691], ["Nb", 0.0996, 0.61, 0.7905], ["O", 0.7238, 0.8873, 0.5465], ["O", 0.1179, 0.3949, 0.5599], ["O", 0.0604, 0.627, 0.902], ["O", 0.9499, 0.4628, 0.4515], ["Nb", 0.0815, 0.7732, 0.7139], ["O", 0.1459, 0.2888, 0.9721], ["O", 0.618, 0.1616, 0.9791], ["O", 0.0019, 0.0104, 0.9009], ["O", 0.9092, 0.7773, 0.6088]]}, "definitions": "The barrier for holes is the channel's valence edge less the insulator's, and that for electrons is the insulator's conduction edge less the channel's. By our own rule, the glass's valence edge passes over one filled level for every 20 anions, which in oxides usually puts it 0.2 to 0.7 eV under the highest, and with nitrogen can put it further. Its conduction edge passes over up to as many empty levels that are spread over fewer than ten atoms.", "run_times": ["r²SCAN and HSE06 on the channel's crystal in our DFT code (8 atoms): 279 s on 16 vCPUs (AMD EPYC).", "melt, quench and vibrations of the glass with PET-MAD, 6 runs (104 atoms): 1,582 to 1,771 s each on 4 vCPUs (AMD EPYC).", "r²SCAN relaxation of the glass in our DFT code, 6 runs (104 atoms): 267 to 966 s each on 16 vCPUs (AMD EPYC, Intel Xeon).", "levels of the glass in our DFT code, once with HSE06 and twice with dielectric-dependent PBE0, 6 runs (104 atoms): 393 to 732 s each on 16 vCPUs (AMD EPYC, Intel Xeon).", "melt and quench of the insulator on the channel with PET-MAD, 10 runs (243 atoms): 1,373 to 2,457 s each on 16 vCPUs (AMD EPYC).", "r²SCAN relaxation of the stack in our DFT code, 10 runs (243 atoms): 289 to 676 s each on 16 vCPUs (AMD EPYC, Intel Xeon)."]}